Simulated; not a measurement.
{"formula": "LiGaO2", "space_group": "Pna2_1", "property": "Bader charges", "method": {"name": "r²SCAN, with Bader's analysis of the density", "program": "our DFT code", "known_error": "In our tests on over 100 crystals, our DFT code's and VASP's mean charges of an element differed by 0.01 e in the median, and by about 0.3 e at most, in perchlorates, where our DFT code's match a calculation with all the electrons."}, "notes": ["A Bader charge is not an oxidation state: in a salt it's usually smaller, and in an alloy it also counts how the atoms share the space.", "Our own script averages the atoms' charges, and gives any maximum of the density on a bond between two like atoms of a non-metal or metalloid to those atoms.", "The remaining notes are on the crystal's structure and ground state.", "The gap in r²SCAN is typically 20 to 30% too narrow, by our tests."], "caution": "The crystal's structure or ground state is in some doubt; see the notes after the results.", "structure": {"cell": {"a": 5.395, "b": 6.351, "c": 5.008}, "sites": [["Li", "4a", 0.0821, 0.1244, 0], ["Ga", "4a", 0.0827, 0.6261, -0.0043], ["O", "4a", 0.0699, 0.6133, 0.6259], ["O", "4a", 0.0912, 0.1375, 0.6052]], "relaxed_in": "r²SCAN", "starting_structure": "a measured one from the Crystallography Open Database"}, "values": {"mean_charges_e": {"Li": 0.9, "Ga": 1.91, "O": -1.4}, "mean_basin_volumes_Å3": {"Li": 3.0, "Ga": 8.7, "O": 15.6}}, "ground_state": {"method": "r²SCAN", "program": "our DFT code", "energy_above_hull_meV_per_atom": 0, "magnetic_order": "none"}, "notes_on_the_results": {"notes": ["The remaining notes are on the crystal's structure and ground state.", "Only estimates put some other structures of this formula higher, so one may still be lower. They rest partly on a stored DFT result in ABINIT's r²SCAN, shifted by a fit to the scale of our DFT code's r²SCAN, and partly on a structure that a learned potential relaxed, and DFT didn't."]}, "run_times": {"this_property": ["Our DFT code, r²SCAN single point with Bader charges (16 atoms, 240 k-points): 24 s on 4 vCPUs (AMD EPYC)."]}}